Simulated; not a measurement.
{"formula": "Y2Ni", "space_group": "C2/m", "property": "a calculation that gave no result", "of": {"calculation": "magnetocrystalline anisotropy", "settings": {"functional": "r2SCAN", "self-consistent": false}}, "method": {"name": "magnetocrystalline anisotropy, for the crystal as relaxed in r²SCAN", "program": "dft"}, "caution": "The crystal's structure or ground state is in some doubt; see the notes after the results.", "structure": {"cell": {"a": 12.469, "b": 3.65, "c": 7.994, "beta": 125.99}, "sites": [["Y", "4i", 0.0872, 0, 0.3921], ["Y", "4i", 0.3331, 0, 0.926], ["Ni", "4i", 0.3782, 0, 0.3152]], "relaxed_in": "r²SCAN", "starting_structure": "a calculated one from the Alexandria database"}, "ground_state": {"method": "r²SCAN", "program": "dft", "energy_above_hull_meV_per_atom": 6, "magnetic_order": "ferromagnetic", "kind_of_order_is_decided_in_this_method": false}, "notes_on_the_results": {"notes": ["The anisotropy is not settled, since the spins' response to spin–orbit coupling could not be solved.", "The remaining notes are on the crystal's structure and ground state.", "Only estimates put some other structures of this formula higher, so one may still be lower. They rest partly on a stored DFT result in the DFT code's r²SCAN, and partly on a structure that a learned potential relaxed, and DFT didn't.", "The magnetic order is undecided, since a rougher run with opposed spins, which are slight within the atomic spheres, ended near or below parallel spins and wasn't followed up. DFT often gives a metal weak moments that the real one lacks, so this one's may not be real."]}, "run_times": {"this_calculation": ["r²SCAN single point with force-theorem magnetic anisotropy, stopped by an error (6 atoms, 288 k-points, spin-polarised): 37 s on 16 vCPUs (AMD EPYC)."]}}